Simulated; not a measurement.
{"formula": "Ti8WBi2", "space_group": "C2/m", "property": "relaxed structure and formation energy", "method": {"name": "r²SCAN", "program": "dft", "known_error": "On alloys and other crystals with few anions or none in our tests, it missed measured formation enthalpies by 0.05 eV per atom and volumes by 1.5% on average. Its competing phases and elements may have used any of our builds. Put on one zero, their energies agreed within 0.13 meV per atom in nine of ten, but about one magnetic run in fifty ended in another state."}, "notes": ["DFT took every step of the relaxation. No distortion of lower symmetry was looked for, except any that an order of spins or orbitals brings, so the crystal may be unstable against one.", "The values with spin–orbit coupling rest on a further run, with no atom moved and the spins started along c. All the others leave it out. In our tests on four compounds of Pb, formation energies lay 0.12 eV per atom below measured enthalpies on average without the coupling, and 0.03 below with it.", "The hull is built from a list of measured and predicted phases of these elements, in the same method. Most of those were relaxed by a learned potential and then loosely by DFT, which in a few left the potential's cell as it was.", "In our tests the cohesive energies of 22 transition metals missed by 0.4 eV per atom on average, and a compound carries its elements' errors in proportion.", "Without spin–orbit coupling, which lowers free atoms of Tl, Pb, Bi and Po, the cohesive energy is too high.", "The states at the Fermi level are averaged over about 0.1 eV.", "A label such as Ti1 counts that element's sites, in the structure's order.", "The formation energy is relative to ω-Ti (lower in r²SCAN than its usual form), bcc W and rhombohedral Bi.", "Our list of phases has no other structure of this formula, so none was compared.", "r²SCAN can give a metal moments that are too large, or that the real one lacks, and can choose the wrong order."], "structure": {"cell": {"a": 14.632, "b": 4.707, "c": 6.384, "beta": 110.39}, "sites": [["Ti", "4i", 0.1033, 0, 0.412], ["Ti", "4i", 0.1479, 0, 0.8981], ["Ti", "4i", 0.338, 0, 0.8299], ["Ti", "4i", 0.4942, 0, 0.2465], ["W", "2a", 0, 0, 0], ["Bi", "4i", 0.3088, 0, 0.3279]], "relaxed_in": "r²SCAN", "before_relaxation": {"source": "a calculated one from the Alexandria database", "space_group": "C2/m", "cell": {"a": 14.497, "b": 4.738, "c": 6.432, "beta": 111.39}, "sites": [["Ti", "4i", 0.1005, 0, 0.4134], ["Ti", "4i", 0.1458, 0, 0.8836], ["Ti", "4i", 0.3402, 0, 0.8355], ["Ti", "4i", 0.4925, 0, 0.2511], ["W", "2a", 0, 0, 0], ["Bi", "4i", 0.3056, 0, 0.3299]]}}, "values": {"formation_energy_eV_per_atom": -0.049, "energy_above_hull_meV_per_atom": 98, "cohesive_energy_eV_per_atom": 4.6, "band_gap_eV": 0.0, "states_at_fermi_level_per_eV_per_atom": 0.49, "unenhanced_sommerfeld_coefficient_mJ_per_K2_per_mol_of_atoms": 1.16, "density_g_per_cm3": 7.93, "volume_Å3_per_atom": 18.73, "magnetic_order": "antiferromagnetic", "kind_of_order_is_decided_in_this_method": true, "net_moment_μB_per_formula_unit": 0.0, "formation_energy_with_spin_orbit_eV_per_atom": -0.021, "band_gap_with_spin_orbit_eV": 0.0, "states_at_fermi_level_with_spin_orbit_per_eV_per_atom": 0.51, "dimensions_of_bonding": 3, "is_polar": false, "nearest_neighbours_Å": {"Ti–W": 2.47, "Ti–Ti": 2.67, "Ti–Bi": 2.91}, "neighbours": {"Ti1": "1 W at 2.54 Å, 5 Ti (2 at 2.83, 1 at 2.94 and 2 at 3.10 Å) and 3 Bi (2 at 2.91 and 1 at 3.23 Å)", "Ti2": "1 W at 2.47 Å, 6 Ti at 2.89 to 3.06 Å and 3 Bi (1 at 2.93 and 2 at 2.94 Å)", "Ti3": "7 Ti at 2.67 to 3.10 Å, 4 Bi (1 at 3.08, 2 at 3.11 and 1 at 3.35 Å) and 2 W at 3.25 Å", "Ti4": "8 Ti at 2.67 to 3.21 Å, 2 W at 2.85 Å and 2 Bi at 2.93 and 3.20 Å", "W": "12 Ti (4 at 2.47 to 2.54, 4 at 2.85 and 4 at 3.25 Å)", "Bi": "12 Ti at 2.91 to 3.35 Å [distorted anticuboctahedron]"}, "shortest_distances_of_other_pairs_Å": {"Bi–Bi": 3.99}, "lowest_mixture_of_other_formulas": [{"formula": "Ti3Bi", "space_group": "C2/m", "share_of_atoms": 0.727, "formation_energy_eV_per_atom": -0.189, "structure_is_from": "our own calculations"}, {"formula": "Ti", "share_of_atoms": 0.159}, {"formula": "TiW4", "space_group": "R-3m", "share_of_atoms": 0.114, "formation_energy_eV_per_atom": -0.085, "structure_is_from": "our own calculations"}], "energy_above_that_mixture_meV_per_atom": 98, "lower_form_from_a_second_start": {"space_group": "C2/m", "cell": {"a": 15.16, "b": 4.662, "c": 6.554, "beta": 115.43}, "sites": [["Ti", "4i", 0.141, 0, 0.3942], ["Ti", "4i", 0.1403, 0, 0.8923], ["Ti", "4i", 0.3338, 0, 0.8335], ["Ti", "4i", 0.5018, 0, 0.2415], ["W", "2a", 0, 0, 0], ["Bi", "4i", 0.3194, 0, 0.3174]]}}, "notes_on_the_results": {"notes": ["Started from a learned potential's guess instead, DFT relaxes the crystal into another form, with space group Immm and 19.02 Å³ per atom, which is 4 meV per atom lower. That form is antiferromagnetic, with moments of up to 0.82 μB within atomic spheres.", "That form is given in the lower symmetry that it has within 0.03 Å.", "Neighbours in that form: Ti1 has 1 W at 2.55 Å, 7 Ti at 2.88 to 3.29 Å and 3 Bi (2 at 2.90 and 1 at 2.96 Å). Ti2 has 1 W at 2.51 Å, 7 Ti at 2.87 to 3.29 Å and 3 Bi (2 at 2.90 and 1 at 2.94 Å). Ti3 has 8 Ti at 2.74 to 3.12 Å, 4 Bi (2 at 3.14, 1 at 3.27 and 1 at 3.29 Å) and 2 W at 3.26 Å. Ti4 has 8 Ti at 2.74 to 3.41 Å, 2 W at 2.81 Å and 2 Bi at 3.00 and 3.01 Å. W has 12 Ti (8 at 2.51 to 2.81 and 4 at 3.26 Å) [distorted cuboctahedron]. Bi has 12 Ti at 2.90 to 3.29 Å [anticuboctahedron].", "The other values and the later notes are of the crystal, and not of that form."]}, "run_times": {"relaxation_and_ground_state": ["The learned potential PET-MAD, first guess at the structure, which DFT may not use (11 atoms): 14 s on 4 vCPUs (AMD EPYC).", "r²SCAN single point, 7 runs (11 atoms): from 9 s (240 k-points, light settings) to 74 s (48 k-points, spin-polarised) on 4 vCPUs, summing to 3.0 min.", "r²SCAN single point, 48 runs: from 7 s (11 atoms, 240 k-points, spin-polarised, light settings) to 80 s (22 atoms, 144 k-points, spin-polarised, light settings) on 16 vCPUs, summing to 21 min.", "r²SCAN relaxation, 8 runs: from 17 s (11 atoms, 72 k-points, spin-polarised, 5 steps) to 88 s (11 atoms, 192 k-points, spin-polarised, 8 steps) on 16 vCPUs, summing to 5.9 min.", "r²SCAN single point with band energies (11 atoms, 576 k-points, bands at 338 k-points, spin-polarised): 51 s on 16 vCPUs (AMD EPYC).", "r²SCAN single point with density of states (11 atoms, 100 k-points, 800-point k-mesh for the density of states, spin-polarised): 61 s on 16 vCPUs (Intel Xeon).", "r²SCAN+SOC single point with density of states (11 atoms, 100 k-points, 800-point k-mesh for the density of states): 93 s on 16 vCPUs (AMD EPYC).", "Together these used 8.3 vCPU-hours."]}}